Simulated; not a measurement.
{"property": "binding energies and charge levels of a defect pair", "host": "germanium", "formula": "Ge", "space_group": "Fd-3m", "defect": "C on a site of Ge next to In on a site of Ge", "symbol": "C_Ge–In_Ge", "method": "The defects' values and the gaps are calculated by DFT, and not measured. The main ones are the hybrid HSE06's, with r²SCAN's beside them where those were obtained. The program is the DFT code, a plane-wave PAW code, at 420 eV, with one mean-value k-point in each supercell. In every functional the cell is held at r²SCAN's lattice, and the host's sites and the distances between them are r²SCAN's. At each charge r²SCAN relaxed many starts in the small cell (sites, bonds made or broken, spins and random moves), and the best of those in the main cell. HSE06 then relaxed the best few at the charges that might be stable, with further starts where a carrier might settle on one atom. In the main cell the lowest states' energies add r²SCAN's change from that k-point to a 2×2×2 mesh. Charged cells have Kumagai and Oba's correction (Phys. Rev. B 89, 195205), by our own code, with the static permittivity. Band edges are the perfect crystal's in the same functional, a hybrid's from a coarse mesh plus r²SCAN's change to a fine one, and they aren't shifted to the measured gap. As a check of the size, r²SCAN's lowest structures were relaxed again in the large cell. There is no spin–orbit coupling, dispersion term or vibrational energy. Each run's spin is collinear and fixed. Open shells with no net spin were tried only on dangling bonds in a covalent crystal, or where some moments had turned over by themselves. Holes on separate anions were mostly tried only with parallel spins, so their net spin is undecided.", "known_error": "Against 60 measured levels of pairs, most of them in Si and none a deep one in an oxide, this method's HSE06 missed by 0.09 eV on average and by at most 0.42, so close levels or spins may be in the wrong order, and 14 of the 60 came out metastable or at or beyond a band's edge. Against 18 measured binding energies HSE06 missed by 0.21 eV on average and by at most 0.74, nearly always binding too strongly. Other functionals' values weren't checked against measurements. Levels in wide-gap oxides and nitrides are probably less sure, since they move with the share of exact exchange. The large cell moved about 95% of r²SCAN's levels and bindings by 0.09 eV or less, though it tends to move a layered host's further. Searching 61 defects again, with three times the random moves, found a lower state in HSE06 for 5 of them, by 0.2 to 0.5 eV, and at 7 of 183 stable charges.", "definitions": "The two parts are nearest neighbours of their kinds of site, and an interstitial lies beside its partner or on an atom beside it. A binding energy is the separate parts' energy less the pair's, so it's positive where they attract. At a fixed charge the parts share it in the cheapest way that their counted states allow, which may leave a hole (h⁺) or an electron (e⁻) to the crystal. At a given Fermi level each has its own stable charge, and electrons come and go at that level. A neutral defect is the lowest of its neutral state and its charged ones with their carriers given to the crystal, at the band's edge or self-trapped. Each charge has the lowest sites, shape and spin that were found for it, so a level may join states on unlike sites. Levels are thermodynamic. Stable charges, structures and unlabelled values are HSE06's. A level at or just beyond an edge is of a localised state, and may lie inside the real gap, above all where HSE06's is too narrow. Another functional's values are for the same charges, from its own valence band, and may lie outside its own gap. They're left out where no such state was obtained in it, or its lowest isn't counted. A state isn't counted if a carrier has over 30% of its weight spread on the far half of the atoms, so shallow, hydrogen-like levels are missing, and such a donor or acceptor shows as charged across the gap. Nor is one in which the host breaks down at an extreme charge, by joining its anions with more holes than the parts bring or by further atoms leaving their sites, though most that have a milder charge's shape do count, as do most pairs with v_O at +2. Such states weren't searched in full. A state's energy is its cell's less the perfect cell's, with its electrons exchanged at the valence band's top and no reservoir for its atoms. Its nearest atoms are in Å from its middle. An atom's moment is the spin in its share of the cell, which can be a neighbour's dangling bond's. A small v is a vacancy.", "notes_with_values_in_HSE06_unless_they_name_another_method": [], "band_gap_eV": {"HSE06": 0.75, "r2SCAN": 0.35}, "binding_energies": {"at_fixed_charge": [{"reaction": "C_Ge(0) + In_Ge(-1) → C_Ge–In_Ge(-1)", "binding_eV": {"HSE06": 0.61, "r2SCAN": 0.61, "r2SCAN_in_the_large_cell": 0.6}}], "by_fermi_level_in_HSE06": [{"fermi_level": "the valence band's top", "reaction": "C_Ge(0) + In_Ge(-1) → C_Ge–In_Ge(-1)", "binding_eV": {"HSE06": 0.61}}, {"fermi_level": "mid-gap", "reaction": "C_Ge(0) + In_Ge(-1) → C_Ge–In_Ge(-1)", "binding_eV": {"HSE06": 0.61}}, {"fermi_level": "the conduction band's bottom", "reaction": "C_Ge(0) + In_Ge(-1) → C_Ge–In_Ge(-1)", "binding_eV": {"HSE06": 0.61}}], "between_neutral_defects_in_HSE06": {"binding_eV": {"HSE06": 0.61}, "with_their_carriers_in_the_crystal": ["C_Ge–In_Ge(-1)", "In_Ge(-1)"]}, "further_apart_in_r2SCAN": {"charge": -1, "about": "Some pairings beyond nearest neighbours, on the nearest pair's kinds of site, each relaxed once at its spin, with no search. A negative energy means that it's bound more strongly.", "pairings": [{"sites_apart_Å": 4.01, "energy_above_the_nearest_pair_eV": {"r2SCAN": 0.52}}, {"sites_apart_Å": 4.71, "energy_above_the_nearest_pair_eV": {"r2SCAN": 0.67}}, {"sites_apart_Å": 5.68, "energy_above_the_nearest_pair_eV": {"r2SCAN": 0.61}}]}}, "stable_charges_in_HSE06": [-1], "charge_transition_levels": [], "parts_alone": {"C_Ge": {"stable_charges_in_HSE06": [0], "charge_transition_levels": []}, "In_Ge": {"stable_charges_in_HSE06": [-1], "charge_transition_levels": []}}, "states": [{"method": "HSE06, with r²SCAN's change to the finer mesh in its energy", "charge": -1, "stable_for_fermi_levels_eV": [0.0, 0.75], "net_spin_μB": 0, "structure": "One C lies on a 4-fold site of Ge, with 3 Ge at 2.05 Å and 1 In at 2.27 Å. One In lies 0.39 Å from a 4-fold site of Ge, with 1 C at 2.27 Å and 3 Ge at 2.61 to 2.62 Å. Those two atoms are 2.27 Å apart.", "energy_eV": {"HSE06": 2741.913}, "of_which_Kumagai_Oba_correction_eV": 0.088, "nearest_atoms": ["C -0.65 -0.65 -0.66", "In 0.65 0.65 0.66", "Ge -1.79 0.62 -1.79", "Ge 0.62 -1.79 -1.79", "Ge -1.79 -1.79 0.63", "Ge 2.29 -0.58 2.29", "Ge -0.58 2.29 2.29", "Ge 2.29 2.29 -0.57"]}], "search": {"charges_tried": [-3, -2, -1, 0, 1], "r2SCAN_relaxations_in_the_small_cell": 196, "r2SCAN_relaxations_in_the_main_cell": 10, "HSE06_relaxations": 1}, "host_crystal": {"lattice": "relaxed in r²SCAN", "primitive_cell_Å": ["0.0000 2.8377 -2.8377", "-2.8373 -2.8377 0.0000", "0.0000 2.8377 2.8377"], "atoms_Å": ["Ge -2.1280 0.7094 -2.1283", "Ge -0.7093 2.1283 2.1283"], "static_permittivity_in_r2SCAN_xx_yy_zz": [17.6, 17.6, 17.6], "supercells": {"small": {"atoms": 64, "nearest_image_Å": 11.3}, "main": {"atoms": 216, "nearest_image_Å": 17.0, "matrix": [[3, 6, 3], [3, 0, 3], [3, 0, -3]], "k_point": [0.23, -0.23, -0.25]}, "large": {"atoms": 440, "nearest_image_Å": 23.7}}}, "run_times": ["search of many r²SCAN relaxations, four at a time, in the small cell, 8 runs (64 atoms): 569 to 1,696 s each on 16 vCPUs (AMD EPYC).", "r²SCAN relaxation, in the main cell: 79 s on 32 vCPUs (AMD EPYC).", "r²SCAN relaxation, in the main cell, 12 runs: 6 to 11 s each on one H100.", "HSE06 band edges, in the primitive cell (2 atoms): 10 s on 32 vCPUs (AMD EPYC).", "r²SCAN band edges, in the primitive cell, 2 runs (2 atoms): 6 to 20 s each on 32 vCPUs (AMD EPYC).", "HSE06 relaxation, in the main cell, 2 runs: 16 to 19 s each on one H100.", "r²SCAN single point, in the main cell on 2×2×2 k-points: 239 s on 32 vCPUs (AMD EPYC).", "r²SCAN single point, in the main cell on 2×2×2 k-points, 9 runs: 11 to 20 s each on one H100.", "r²SCAN single point, in the main cell: 5 s on one H100.", "r²SCAN relaxation, in the large cell, 2 runs: 14 to 18 s each on one H100.", "r²SCAN relaxation, in the main cell: 215 s on 16 vCPUs (AMD EPYC)."]}